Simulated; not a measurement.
{"formula": "Na3Ca2BiO6", "space_group": "Fddd", "property": "band gap", "method": {"name": "HSE06, without phonons or spin–orbit coupling, but for the values that name the coupling", "program": "dft", "known_error": "In our tests on 150 semiconductors to which it gave 1 to 4 eV, HSE06 missed the measured gap by 0.3 eV on average, and was up to about 1 eV too narrow in ionic ones."}, "notes": ["The change that spin–orbit coupling makes to the gap is from HSE06 made self-consistent with it.", "Coordinates of k are in the reciprocal axes of the conventional cell."], "structure": {"origin_choice": 2, "cell": {"a": 6.695, "b": 9.595, "c": 19.934}, "sites": [["Na", "8a", 0.125, 0.125, 0.125], ["Na", "16g", 0.125, 0.125, 0.2881], ["Ca", "16g", 0.125, 0.125, 0.4555], ["Bi", "8b", 0.125, 0.125, 0.625], ["O", "16f", 0.125, 0.4027, 0.125], ["O", "32h", 0.0992, 0.3711, 0.7981]], "relaxed_in": "r²SCAN", "starting_structure": "a measured one from the Crystallography Open Database"}, "values": {"band_gap_eV": 3.35, "gap_type": "indirect, but nearly direct", "valence_top_at": "zone-boundary point k = (0, 1, 1)", "conduction_bottom_at": "Γ", "least_direct_gap_eV": 3.36, "least_direct_gap_at": "Γ", "band_gap_with_spin_orbit_eV": 3.37, "gap_type_with_spin_orbit": "direct, or nearly so", "least_direct_gap_with_spin_orbit_eV": 3.37}, "ground_state": {"method": "r²SCAN", "program": "dft", "energy_above_hull_meV_per_atom": 0, "band_gap_eV": 2.3, "band_gap_with_spin_orbit_eV": 2.33, "magnetic_order": "none"}, "run_times": {"this_property": ["HSE06 single point with band energies, 2 runs (24 atoms, bands at 1 k-point): 21 s (15 k-points) and 34 s (32 k-points) on 16 vCPUs (AMD EPYC).", "HSE06+SOC single point with band energies (24 atoms, 15 k-points, bands at 1 k-point): 92 s on 32 vCPUs (AMD EPYC).", "Together these used 64 vCPU-minutes."]}}